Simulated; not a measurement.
{"formula": "GdRh2Si2", "space_group": "I4/mmm", "property": "the elastic constants, and the bulk, shear and Young's moduli, in a hybrid", "method": {"name": "small strains in a hybrid, starting from the crystal as relaxed in PBE0", "program": "dft", "run_in": "PBE0", "in_general": "The crystal is strained slightly along each independent direction, in the hybrid that relaxed it and its own magnetic order. Each cell's atoms are relaxed on a coarse k-mesh, and r²SCAN's change of stress on a fine one corrects for that, except in a magnetic or correlated insulator, or where a strain nearly closes r²SCAN's gap. The moduli are Hill's means at 0 K. The DFT code relaxes the crystal and each strained cell's atoms, and gives the stresses. Our own scripts combine them and fit the constants.", "caveats": ["The DFT code strained the relaxed crystal in PBE0. Its largest moment is 7.17 μB. Its stresses are corrected for a coarse k-mesh by runs of r²SCAN.", "Those differ slightly, which adds to the error of any difference between the runs, and can by itself fail a check."]}, "caution": "Some of these results are doubtful; see the notes after them.", "values": {"bulk_modulus_in_GPa": 168, "shear_modulus_in_GPa": 114, "Young's_modulus_in_GPa": 279}, "structure": {"cell": {"a": 4.038, "c": 9.983}, "sites": [["Gd", "2a", 0, 0, 0], ["Rh", "4d", 0, 0.5, 0.25], ["Si", "4e", 0, 0, 0.3758]], "relaxed_in": "PBE0", "starting_structure": "a calculated one from the Materials Project"}, "notes_on_the_results": {"notes": ["The DFT code strained the relaxed crystal in PBE0. Its largest moment is 7.17 μB. Its stresses are corrected for a coarse k-mesh by runs of r²SCAN. r²SCAN has next to no gap there, so a second coarse mesh checks that correction. With unscreened exchange a metal's shear constants may be further off.", "Elastic constants in GPa (atoms relaxed under strains of about 2%, x along a and y in the plane of a and b): C₁₁ = 312, C₁₂ = 120, C₁₃ = 92.5, C₃₃ = 284, C₄₄ = 113, C₆₆ = 151.", "A polycrystal, by Hill's mean: bulk modulus 168 GPa, shear modulus 114 GPa, Young's modulus 279 GPa, Poisson's ratio 0.22.", "With 147 k-points on the coarse mesh in place of 64, the bulk and shear moduli are 168 and 113 GPa, and single strains' stiffnesses move by up to 3%.", "Held at PBE0's lattice and not its own, and with its atoms relaxed, r²SCAN gives a bulk modulus of 170 GPa and a shear modulus of 103 GPa."], "on_the_method": {"caveats": ["r²SCAN has next to no gap there, so a second coarse mesh checks that correction. With unscreened exchange a metal's shear constants may be further off.", "With 147 k-points on the coarse mesh in place of 64, the bulk and shear moduli are 168 and 113 GPa, and single strains' stiffnesses move by up to 3%."]}}, "run_times": {"this_calculation": ["r²SCAN relaxation in a fixed cell for the elastic constants, 5 runs (10 atoms, 1,176 k-points, spin-polarised): from 2.0 min (4 steps) to 7.7 min (5 steps) on 16 vCPUs, summing to 24 min.", "PBE0 relaxation in a fixed cell for the elastic constants, 5 runs (10 atoms, 64 k-points, spin-polarised): from 3.7 min (5 steps) to 8.8 min (3 steps) on 16 vCPUs, summing to 26 min.", "r²SCAN single point for the elastic constants, 9 runs (10 atoms, spin-polarised): from 9 s (64 k-points) to 15 s (147 k-points) on 4 vCPUs (AMD EPYC), summing to 1.7 min.", "r²SCAN single point for the elastic constants, 5 runs (10 atoms, 1,176 k-points, spin-polarised): 58 s to 2.1 min each on 16 vCPUs (Intel Xeon), summing to 7.4 min.", "PBE0 single point for the elastic constants, 4 runs (10 atoms, 147 k-points, spin-polarised): 3.8 to 9.8 min each on 16 vCPUs (Intel Xeon), summing to 27 min.", "Together these used 23 vCPU-hours."]}}